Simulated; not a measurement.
{"formula": "Rb4Tc6S13", "space_group": "C2/c", "property": "spin–orbit splittings at the band edges", "method": {"name": "r²SCAN with spin–orbit coupling", "program": "dft", "known_error": "In our tests on 11 semiconductors with no atom heavier than tellurium, r²SCAN's split-off energies were typically 5% under the measured ones (in Carrier and Wei, arXiv:cond-mat/0403409), while its gaps are usually too narrow, and its spin splittings have had only one test against measurement (Sakano et al., arXiv:1205.3005)."}, "notes": ["The bands, and so the gap, were made self-consistent with spin–orbit coupling, with no atom moved.", "The crystal has an inversion, which with time reversal keeps every level twofold, so no band's spins are split.", "Coordinates of k are in the reciprocal axes of the conventional cell.", "The remaining notes are on the crystal's structure and ground state.", "The gap in r²SCAN is typically 20 to 30% too narrow, by our tests."], "values": {"r²SCAN_gap_without_the_coupling_eV": 1.17, "r²SCAN_gap_with_the_coupling_eV": 1.16, "valence_top_at": "Γ", "conduction_bottom_at": "zone-boundary point k = (0, 1, 0)", "valence_spin_splitting_meV": 0, "valence_spin_splitting_coefficient_α_eV_Å": 0, "conduction_spin_splitting_meV": 0, "conduction_spin_splitting_coefficient_α_eV_Å": 0}, "structure": {"cell": {"a": 9.772, "b": 16.83, "c": 14.064, "beta": 99.21}, "sites": [["Rb", "8f", 0.2314, 0.0301, 0.3395], ["Rb", "8f", 0.2354, 0.359, 0.3815], ["Tc", "8f", 0.1229, 0.2217, 0.0753], ["Tc", "8f", 0.1366, 0.2112, 0.8924], ["Tc", "8f", 0.1682, 0.348, 0.9805], ["S", "4e", 0, 0.8545, 0.25], ["S", "8f", 0.0489, 0.1906, 0.3218], ["S", "8f", 0.0492, 0.28, 0.5473], ["S", "8f", 0.064, 0.484, 0.9493], ["S", "8f", 0.1003, 0.0981, 0.9899], ["S", "8f", 0.1567, 0.3488, 0.1483], ["S", "8f", 0.1871, 0.3314, 0.8147]], "relaxed_in": "r²SCAN", "starting_structure": "a calculated one from the Materials Project"}, "ground_state": {"method": "r²SCAN", "program": "dft", "energy_above_hull_meV_per_atom": 0, "magnetic_order": "none"}, "notes_on_the_results": {"notes": ["Without the coupling, neither edge is a threefold level that lies clear of the other bands, so no split-off energy is given."]}, "run_times": {"this_property": ["r²SCAN+SOC single point with band energies (46 atoms, 12 k-points, with a search for the band edges over many further k-points): 59 s on 16 vCPUs (AMD EPYC)."]}}